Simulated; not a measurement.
{"formula": "Sr2ErCu2GaO7", "space_group": "Ima2", "property": "altermagnetism and spin splitting", "method": {"name": "r²SCAN+U (U = 3 eV on Cu)", "program": "our DFT code", "known_error": "Its classing of a given order agreed with a second analysis for all 137 antiferromagnets in our tests, and r²SCAN overstated the largest splitting by 40% in the one metal that we set against photoemission (Yang et al., arXiv:2405.12575)."}, "notes": ["These values belong to the calculated collinear order, which may well not be the real one, and another order would have others.", "A mean splitting is over a k-mesh with points where symmetry allows no splitting, which in our tests made it typically 5% too low, and can hide most of a small one.", "The class leaves out the moments of the 4f electrons that are held in the core, and so holds only while those have no order of their own.", "The remaining notes are on the crystal's structure and ground state.", "Er is calculated as trivalent, with its 4f electrons held in the core, so their moment and levels are left out. Its PAW file is pslibrary's, regenerated with an added f projector that was set by agreement with VASP.", "In our tests on ten oxides and oxychlorides of divalent Cu, the gap in r²SCAN with a U missed measured ones by 0.4 eV on average, and was from 1.0 too narrow to 0.4 too wide.", "r²SCAN+U can choose the wrong magnetic order, or give one to a crystal that really has none."], "caution": "Some of these results are doubtful; see the notes after them.", "structure": {"cell": {"a": 22.836, "b": 5.457, "c": 5.367}, "sites": [["Sr", "8c", 0.1504, 0.0152, 0], ["Er", "4a", 0, 0, 0.002], ["Cu", "8c", 0.0714, 0.5007, 0.0038], ["Ga", "4b", 0.25, 0.5701, 0.96], ["O", "4b", 0.25, 0.6166, 0.6098], ["O", "8c", 0.061, 0.2365, 0.2406], ["O", "8c", 0.0633, 0.764, 0.7682], ["O", "8c", 0.1759, 0.0414, 0.5244]], "relaxed_in": "r²SCAN+U (U = 3 eV on Cu)", "starting_structure": "a calculated one from the Materials Project"}, "values": {"is_altermagnet_without_4f_moments": true, "largest_spin_moment_within_a_sphere_without_4f_moments_μB": 0.59, "wave_type": "d", "mean_splitting_in_the_top_1_eV_of_filled_states_eV": 0.008, "mean_splitting_in_the_bottom_1_eV_of_empty_states_eV": 0.004, "largest_splitting_in_those_filled_states_eV": 0.041, "is_clearly_below_other_sorts_of_order": false, "best_other_order_less_best_altermagnet_meV_per_magnetic_atom": 0.0}, "ground_state": {"method": "r²SCAN+U", "program": "our DFT code", "energy_above_hull_meV_per_atom": 2, "magnetic_order_without_4f_moments": "antiferromagnetic"}, "notes_on_the_results": {"notes": ["In the calculated order, spins are opposed in all of the Cu–Cu pairs at 3.26 Å and in all at 3.83 Å. The real crystal's pattern can be another.", "It is an altermagnet, of d-wave type. No translation or inversion takes one spin's atoms to the other's, but a twofold rotation does. So the two spins' bands are split, with a sign that changes across two surfaces through Γ. Of the orders that were searched, the best that isn't an altermagnet lies within 0.5 meV per Cu of it, which is too close to rank. That compares the best order of each sort on the structure and k-points of the search's rougher runs, and so leaves out what each gains by relaxing. The two oppose about the same shares of the near pairs of spins, so a list of orders by those shares may show them as one. An order that alternates from cell to cell is no altermagnet. For each of the 4 distinct ways to double the cell, the one that is most like this order was also run, with no atom moved from this order's own relaxed structure. The lowest of those, which alternates across the (100) planes, lies within 0.5 meV per Cu of it, which is too close to rank. The energy that is given for the best other order counts the lowest of the doubled cells too.", "The splittings leave out spin–orbit coupling, and are between each band and the same band of the other spin at its k-point. The largest splitting found in the top 1 eV of the filled states is 0.041 eV, between −0.94 and −0.89 eV from the valence top, at a point near k = (1, 0.13, 0.1). Bands are paired in order of energy, which understates a splitting where they cross. Here k is in the reciprocal axes of the conventional cell."]}, "run_times": {"this_property": ["Our DFT code, r²SCAN+U single point, 5 runs (spin-polarised): from 52 s (26 atoms, 72 k-points) to 1.9 min (52 atoms, 36 k-points) on 16 vCPUs (AMD EPYC), summing to 7.7 min."]}}